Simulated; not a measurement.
{"formula": "Fe3Si2O8", "space_group": "P2_1/c", "property": "infrared spectrum", "method": {"name": "r²SCAN+U (U = 2.5 eV on Fe), from the harmonic vibrations at Γ and the Born charges, with those charges from Berry phases, and with the electronic permittivity in HSE06", "program": "dft", "known_error": "In our tests of r²SCAN on 200 measured infrared and Raman lines of 41 crystals, half of the frequencies were within 1.6% and nine in ten within 7%, soft ones worst, but no intensity was compared with a measurement; none of those tests was on a magnet."}, "notes": ["In our tests HSE06's electronic permittivity was 5% below the measured one in MnO, and 7 to 25% below PBEsol+U's in four oxides.", "By symmetry, the optical modes are 18Ag + 18Bg, seen in Raman spectra alone; and 20Au + 19Bu, seen in infrared spectra alone.", "Only a few kinds of bond are examined in naming a mode's motion, so it may also stretch others.", "The lines are at their harmonic, transverse frequencies. Stability away from Γ wasn't calculated. Intensities are areas, averaged over directions and for a mole of the formula as it's written. A relative one has the largest as 100, and is null where symmetry forbids the line. Brackets give the direction of the field that is absorbed. Only the main shares of the kinetic energy are given.", "The remaining notes are on the crystal's structure and ground state.", "In our tests on oxides, the gap in r²SCAN with a U missed measured ones by 0.5 eV on average, and was about as often too wide as too narrow.", "r²SCAN+U can choose the wrong magnetic order, or give one to a crystal that really has none."], "values": {"infrared_active_lines": 39, "strongest_line_cm-1": 925, "its_intensity_km_per_mol": 2117, "total_intensity_km_per_mol": 11213, "highest_polar_longitudinal_frequency_cm-1": 1048, "lines": [{"frequency_cm-1": 112, "symmetry": "Au (∥ b)", "relative_intensity": 0, "raman_active": false, "kinetic_energy": "Fe 72%, O 19%"}, {"frequency_cm-1": 113, "symmetry": "Ag", "relative_intensity": null, "raman_active": true, "kinetic_energy": "Fe 54%, O 33%"}, {"frequency_cm-1": 121, "symmetry": "Bg", "relative_intensity": null, "raman_active": true, "kinetic_energy": "Fe 62%, O 29%"}, {"frequency_cm-1": 143, "symmetry": "Bu (⊥ b)", "relative_intensity": 1, "raman_active": false, "kinetic_energy": "Fe 73%, O 17%"}, {"frequency_cm-1": 152, "symmetry": "Bu (⊥ b)", "relative_intensity": 0, "raman_active": false, "kinetic_energy": "Fe 68%, O 20%"}, {"frequency_cm-1": 162, "symmetry": "Au (∥ b)", "relative_intensity": 0, "raman_active": false, "kinetic_energy": "Fe 51%, O 30%, Si 19%"}, {"frequency_cm-1": 167, "symmetry": "Ag", "relative_intensity": null, "raman_active": true, "kinetic_energy": "O 56%, Fe 31%"}, {"frequency_cm-1": 167, "symmetry": "Bg", "relative_intensity": null, "raman_active": true, "kinetic_energy": "O 67%, Fe 24%", "motion": "turns SiO₄ groups"}, {"frequency_cm-1": 178, "symmetry": "Au (∥ b)", "relative_intensity": 0, "raman_active": false, "kinetic_energy": "Fe 80%, O 19%"}, {"frequency_cm-1": 190, "symmetry": "Ag", "relative_intensity": null, "raman_active": true, "kinetic_energy": "Fe 42%, O 37%, Si 20%"}, {"frequency_cm-1": 191, "symmetry": "Bg", "relative_intensity": null, "raman_active": true, "kinetic_energy": "O 48%, Fe 39%"}, {"frequency_cm-1": 205, "symmetry": "Ag", "relative_intensity": null, "raman_active": true, "kinetic_energy": "O 58%, Fe 29%"}, {"frequency_cm-1": 208, "symmetry": "Au (∥ b)", "relative_intensity": 2, "raman_active": false, "kinetic_energy": "Fe 93%"}, {"frequency_cm-1": 217, "symmetry": "Bg", "relative_intensity": null, "raman_active": true, "kinetic_energy": "O 49%, Fe 34%, Si 17%", "motion": "shifts SiO₄ groups"}, {"frequency_cm-1": 218, "symmetry": "Bu (⊥ b)", "relative_intensity": 16, "raman_active": false, "kinetic_energy": "Fe 78%, O 17%"}, {"frequency_cm-1": 223, "symmetry": "Bu (⊥ b)", "relative_intensity": 4, "raman_active": false, "kinetic_energy": "Fe 78%"}, {"frequency_cm-1": 229, "symmetry": "Au (∥ b)", "relative_intensity": 1, "raman_active": false, "kinetic_energy": "Fe 65%, O 30%"}, {"frequency_cm-1": 245, "symmetry": "Au (∥ b)", "relative_intensity": 1, "raman_active": false, "kinetic_energy": "O 78%, Fe 21%", "motion": "turns SiO₄ groups"}, {"frequency_cm-1": 251, "symmetry": "Ag", "relative_intensity": null, "raman_active": true, "kinetic_energy": "Fe 52%, O 46%"}, {"frequency_cm-1": 257, "symmetry": "Bu (⊥ b)", "relative_intensity": 6, "raman_active": false, "kinetic_energy": "O 79%, Fe 18%"}, {"frequency_cm-1": 269, "symmetry": "Bu (⊥ b)", "relative_intensity": 19, "raman_active": false, "kinetic_energy": "O 52%, Fe 46%"}, {"frequency_cm-1": 273, "symmetry": "Bg", "relative_intensity": null, "raman_active": true, "kinetic_energy": "O 40%, Fe 36%, Si 23%"}, {"frequency_cm-1": 279, "symmetry": "Ag", "relative_intensity": null, "raman_active": true, "kinetic_energy": "O 66%, Fe 20%"}, {"frequency_cm-1": 281, "symmetry": "Au (∥ b)", "relative_intensity": 0, "raman_active": false, "kinetic_energy": "O 62%, Si 20%, Fe 18%"}, {"frequency_cm-1": 283, "symmetry": "Bg", "relative_intensity": null, "raman_active": true, "kinetic_energy": "O 72%, Fe 17%"}, {"frequency_cm-1": 292, "symmetry": "Au (∥ b)", "relative_intensity": 28, "raman_active": false, "kinetic_energy": "O 48%, Fe 43%", "motion": "stretches Fe–O"}, {"frequency_cm-1": 302, "symmetry": "Bu (⊥ b)", "relative_intensity": 10, "raman_active": false, "kinetic_energy": "Fe 48%, O 43%", "motion": "stretches Fe–O"}, {"frequency_cm-1": 312, "symmetry": "Ag", "relative_intensity": null, "raman_active": true, "kinetic_energy": "O 60%, Fe 25%, Si 16%"}, {"frequency_cm-1": 318, "symmetry": "Bg", "relative_intensity": null, "raman_active": true, "kinetic_energy": "O 62%, Fe 24%"}, {"frequency_cm-1": 323, "symmetry": "Au (∥ b)", "relative_intensity": 3, "raman_active": false, "kinetic_energy": "O 73%, Fe 17%", "motion": "stretches Fe–O"}, {"frequency_cm-1": 338, "symmetry": "Ag", "relative_intensity": null, "raman_active": true, "kinetic_energy": "O 77%, Si 18%"}, {"frequency_cm-1": 344, "symmetry": "Bu (⊥ b)", "relative_intensity": 35, "raman_active": false, "kinetic_energy": "O 56%, Fe 41%", "motion": "stretches Fe–O"}, {"frequency_cm-1": 355, "symmetry": "Bu (⊥ b)", "relative_intensity": 28, "raman_active": false, "kinetic_energy": "O 80%, Fe 19%", "motion": "stretches Fe–O"}, {"frequency_cm-1": 359, "symmetry": "Bg", "relative_intensity": null, "raman_active": true, "kinetic_energy": "O 57%, Fe 24%, Si 19%"}, {"frequency_cm-1": 364, "symmetry": "Ag", "relative_intensity": null, "raman_active": true, "kinetic_energy": "O 92%", "motion": "stretches Fe–O"}, {"frequency_cm-1": 371, "symmetry": "Au (∥ b)", "relative_intensity": 0, "raman_active": false, "kinetic_energy": "O 65%, Fe 31%", "motion": "stretches Fe–O"}, {"frequency_cm-1": 375, "symmetry": "Bg", "relative_intensity": null, "raman_active": true, "kinetic_energy": "O 77%, Fe 17%", "motion": "stretches Fe–O"}, {"frequency_cm-1": 382, "symmetry": "Au (∥ b)", "relative_intensity": 13, "raman_active": false, "kinetic_energy": "O 63%, Fe 25%", "motion": "stretches Fe–O"}, {"frequency_cm-1": 383, "symmetry": "Bu (⊥ b)", "relative_intensity": 3, "raman_active": false, "kinetic_energy": "O 76%", "motion": "stretches Fe–O"}, {"frequency_cm-1": 398, "symmetry": "Ag", "relative_intensity": null, "raman_active": true, "kinetic_energy": "O 78%, Fe 17%", "motion": "stretches Fe–O"}, {"frequency_cm-1": 399, "symmetry": "Bg", "relative_intensity": null, "raman_active": true, "kinetic_energy": "O 96%", "motion": "bends SiO₄ groups"}, {"frequency_cm-1": 418, "symmetry": "Bu (⊥ b)", "relative_intensity": 0, "raman_active": false, "kinetic_energy": "O 70%, Si 24%", "motion": "bends SiO₄ groups"}, {"frequency_cm-1": 419, "symmetry": "Au (∥ b)", "relative_intensity": 0, "raman_active": false, "kinetic_energy": "O 80%", "motion": "bends SiO₄ groups"}, {"frequency_cm-1": 435, "symmetry": "Au (∥ b)", "relative_intensity": 1, "raman_active": false, "kinetic_energy": "O 69%, Si 17%", "motion": "bends SiO₄ groups"}, {"frequency_cm-1": 437, "symmetry": "Ag", "relative_intensity": null, "raman_active": true, "kinetic_energy": "O 88%", "motion": "bends SiO₄ groups"}, {"frequency_cm-1": 450, "symmetry": "Bu (⊥ b)", "relative_intensity": 31, "raman_active": false, "kinetic_energy": "O 89%", "motion": "bends SiO₄ groups"}, {"frequency_cm-1": 455, "symmetry": "Bg", "relative_intensity": null, "raman_active": true, "kinetic_energy": "O 89%", "motion": "bends SiO₄ groups"}, {"frequency_cm-1": 502, "symmetry": "Bu (⊥ b)", "relative_intensity": 23, "raman_active": false, "kinetic_energy": "O 85%", "motion": "bends SiO₄ groups"}, {"frequency_cm-1": 503, "symmetry": "Ag", "relative_intensity": null, "raman_active": true, "kinetic_energy": "O 77%, Si 18%", "motion": "bends SiO₄ groups"}, {"frequency_cm-1": 507, "symmetry": "Au (∥ b)", "relative_intensity": 0, "raman_active": false, "kinetic_energy": "O 96%", "motion": "bends SiO₄ groups"}, {"frequency_cm-1": 515, "symmetry": "Bg", "relative_intensity": null, "raman_active": true, "kinetic_energy": "O 79%, Si 18%", "motion": "bends SiO₄ groups"}, {"frequency_cm-1": 533, "symmetry": "Au (∥ b)", "relative_intensity": 5, "raman_active": false, "kinetic_energy": "O 76%, Si 20%", "motion": "bends SiO₄ groups"}, {"frequency_cm-1": 550, "symmetry": "Bu (⊥ b)", "relative_intensity": 0, "raman_active": false, "kinetic_energy": "O 70%, Si 22%", "motion": "bends SiO₄ groups"}, {"frequency_cm-1": 564, "symmetry": "Ag", "relative_intensity": null, "raman_active": true, "kinetic_energy": "O 79%, Si 17%", "motion": "bends SiO₄ groups"}, {"frequency_cm-1": 568, "symmetry": "Au (∥ b)", "relative_intensity": 31, "raman_active": false, "kinetic_energy": "O 74%, Si 25%", "motion": "bends SiO₄ groups"}, {"frequency_cm-1": 587, "symmetry": "Ag", "relative_intensity": null, "raman_active": true, "kinetic_energy": "O 78%, Si 22%", "motion": "bends SiO₄ groups"}, {"frequency_cm-1": 592, "symmetry": "Bg", "relative_intensity": null, "raman_active": true, "kinetic_energy": "O 76%, Si 16%", "motion": "bends SiO₄ groups"}, {"frequency_cm-1": 617, "symmetry": "Bu (⊥ b)", "relative_intensity": 13, "raman_active": false, "kinetic_energy": "O 74%, Si 22%", "motion": "bends SiO₄ groups"}, {"frequency_cm-1": 634, "symmetry": "Bg", "relative_intensity": null, "raman_active": true, "kinetic_energy": "O 81%, Si 15%", "motion": "bends SiO₄ groups"}, {"frequency_cm-1": 792, "symmetry": "Bu (⊥ b)", "relative_intensity": 62, "raman_active": false, "kinetic_energy": "O 69%, Si 31%", "motion": "stretches Si–O antisymmetrically"}, {"frequency_cm-1": 797, "symmetry": "Bg", "relative_intensity": null, "raman_active": true, "kinetic_energy": "O 63%, Si 37%", "motion": "stretches Si–O antisymmetrically"}, {"frequency_cm-1": 803, "symmetry": "Au (∥ b)", "relative_intensity": 0, "raman_active": false, "kinetic_energy": "O 66%, Si 33%", "motion": "stretches Si–O antisymmetrically"}, {"frequency_cm-1": 804, "symmetry": "Ag", "relative_intensity": null, "raman_active": true, "kinetic_energy": "O 61%, Si 38%", "motion": "stretches Si–O antisymmetrically"}, {"frequency_cm-1": 855, "symmetry": "Bu (⊥ b)", "relative_intensity": 12, "raman_active": false, "kinetic_energy": "O 95%", "motion": "stretches Si–O"}, {"frequency_cm-1": 855, "symmetry": "Au (∥ b)", "relative_intensity": 5, "raman_active": false, "kinetic_energy": "O 94%", "motion": "stretches Si–O"}, {"frequency_cm-1": 863, "symmetry": "Ag", "relative_intensity": null, "raman_active": true, "kinetic_energy": "O 96%", "motion": "stretches Si–O"}, {"frequency_cm-1": 870, "symmetry": "Bg", "relative_intensity": null, "raman_active": true, "kinetic_energy": "O 95%", "motion": "stretches Si–O symmetrically"}, {"frequency_cm-1": 909, "symmetry": "Ag", "relative_intensity": null, "raman_active": true, "kinetic_energy": "O 58%, Si 42%", "motion": "stretches Si–O antisymmetrically"}, {"frequency_cm-1": 913, "symmetry": "Bg", "relative_intensity": null, "raman_active": true, "kinetic_energy": "O 58%, Si 42%", "motion": "stretches Si–O antisymmetrically"}, {"frequency_cm-1": 925, "symmetry": "Bu (⊥ b)", "relative_intensity": 100, "raman_active": false, "kinetic_energy": "O 63%, Si 37%", "motion": "stretches Si–O antisymmetrically"}, {"frequency_cm-1": 946, "symmetry": "Au (∥ b)", "relative_intensity": 65, "raman_active": false, "kinetic_energy": "O 58%, Si 41%", "motion": "stretches Si–O antisymmetrically"}, {"frequency_cm-1": 949, "symmetry": "Ag", "relative_intensity": null, "raman_active": true, "kinetic_energy": "O 60%, Si 40%", "motion": "stretches Si–O antisymmetrically"}, {"frequency_cm-1": 961, "symmetry": "Bu (⊥ b)", "relative_intensity": 4, "raman_active": false, "kinetic_energy": "O 58%, Si 42%", "motion": "stretches Si–O antisymmetrically"}, {"frequency_cm-1": 970, "symmetry": "Bg", "relative_intensity": null, "raman_active": true, "kinetic_energy": "O 61%, Si 39%", "motion": "stretches Si–O antisymmetrically"}, {"frequency_cm-1": 1028, "symmetry": "Au (∥ b)", "relative_intensity": 3, "raman_active": false, "kinetic_energy": "O 60%, Si 40%", "motion": "stretches Si–O antisymmetrically"}]}, "structure": {"cell": {"a": 5.808, "b": 4.834, "c": 10.199, "beta": 91.19}, "sites": [["Fe", "2a", 0, 0, 0], ["Fe", "4e", 0.2599, 0.0015, 0.7267], ["Si", "4e", 0.249, 0.5561, 0.9035], ["O", "4e", 0.0296, 0.7216, 0.8296], ["O", "4e", 0.2357, 0.2241, 0.8938], ["O", "4e", 0.2408, 0.6695, 0.0531], ["O", "4e", 0.4556, 0.695, 0.8183]], "relaxed_in": "r²SCAN+U (U = 2.5 eV on Fe)", "starting_structure": "a calculated one from the Materials Project"}, "ground_state": {"method": "r²SCAN+U", "program": "dft", "energy_above_hull_meV_per_atom": 44, "magnetic_order": "antiferromagnetic"}, "notes_on_the_results": {"notes": ["The Born charges, as means over directions and each element's atoms, are 3.26 for Fe, 3.40 for Si and −2.07 for O. A line's dipole needn't follow from the mean Born charges, since their principal values run from 1.52 to 4.04 for Fe and from −3.24 to −1.05 for O."]}, "run_times": {"this_property": ["r²SCAN+U finite-difference Γ-point phonons with their ground state (26 atoms, 80 k-points, spin-polarised): 1.9 h on 16 vCPUs (AMD EPYC).", "r²SCAN+U single point with Berry-phase polarisation, 40 runs (26 atoms, 224 k-points, spin-polarised): 4.7 to 37 min each on 16 vCPUs (AMD EPYC), summing to 5.0 h.", "HSE06 single point (26 atoms, 36 k-points, spin-polarised): 33 min on 16 vCPUs (AMD EPYC).", "HSE06 DFPT permittivity and Born charges with their ground state (26 atoms, 36 k-points, spin-polarised): 87 min on 32 vCPUs (AMD EPYC).", "Together these used 165 vCPU-hours."]}}